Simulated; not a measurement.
{"formula": "Eu5Zr3S12", "space_group": "P-62m", "property": "plasma frequency and Fermi velocity", "method": {"name": "r²SCAN", "program": "The DFT code and BoltzTraP2 26.3.1", "known_error": "In our tests on 28 metals, its plasma frequencies missed the measured ones by 13% in the median and were mostly too high, most of all in the magnets Fe and FeSn, at 1.7 and 2.6 times the measured."}, "notes": ["BoltzTraP2 interpolated the bands from 272 irreducible k-points. The sums over the Fermi surface are at 300 K, without spin–orbit coupling. The plasma frequency is Drude's, unscreened. All electrons are taken to have one mean free path λ, which isn't calculated. Correlations that make electrons heavier are left out.", "r²SCAN puts europium's filled 4f states too high, so the real crystal may be a semiconductor, with no Fermi surface.", "These are the figures of the magnetic order that is given, and can change much with that order.", "The remaining notes are on the crystal's structure and ground state.", "r²SCAN can make the volume of a compound of divalent Eu 5% too small.", "r²SCAN can choose the wrong magnetic order in a metal."], "caution": "The crystal's structure or ground state is in some doubt; see the notes after the results.", "values": {"plasma_frequency_eV": 0.37, "rms_fermi_velocity_1e5_m_per_s": 0.37, "resistivity_times_mean_free_path_1e-16_ohm_m2": 148, "lowest_plasma_frequency_eV": 0.31, "highest_plasma_frequency_eV": 0.48, "resistivity_times_mean_free_path_along_best_axis_1e-16_ohm_m2": 90.7, "resistivity_times_mean_free_path_along_worst_axis_1e-16_ohm_m2": 216, "spin_polarisation_of_current_percent": 100}, "structure": {"cell": {"a": 11.714, "c": 3.915}, "sites": [["Eu", "2c", "1/3", "2/3", 0], ["Eu", "3f", 0.2866, 0, 0], ["Zr", "3g", 0.6745, 0, 0.5], ["S", "3f", 0.5327, 0, 0], ["S", "3f", 0.8221, 0, 0], ["S", "6k", 0.196, 0.4477, 0.5]], "relaxed_in": "r²SCAN", "starting_structure": "a calculated one from the Materials Project"}, "ground_state": {"method": "r²SCAN", "program": "dft", "energy_above_hull_meV_per_atom": 0, "magnetic_order": "ferromagnetic", "kind_of_order_is_decided_in_this_method": false}, "notes_on_the_results": {"notes": ["The plasma frequency is 0.31 eV in the ab plane and 0.48 along c, with a root mean square of 0.37.", "The resistivity times λ is 216 × 10⁻¹⁶ Ω m² in the ab plane and 90.7 along c, with a harmonic mean of 148.", "The mean plasma frequency is 0.37 eV for the majority spin and 0.00 eV for the minority spin, which add in squares. In these sums the two spins have 0.90 and 0.00 states per eV and atom. With one relaxation time, the current's spin polarisation is 100%, in favour of the majority spin.", "The remaining notes are on the crystal's structure and ground state.", "The magnetic order is undecided, since the lowest states are too close to rank with confidence.", "A non-collinear magnetic order, of which none was calculated, is likely to be lower.", "r²SCAN puts europium's filled 4f states too high, which often closes a gap, and then makes its magnetic order unreliable. In that functional the crystal's electrons nearly fill whole bands, so the real one may well be a semiconductor."]}, "run_times": {"this_property": ["r²SCAN single point with band energies, 10 runs (20 atoms, 576 k-points, spin-polarised): from 84 s (bands at 28 k-points) to 4.3 min (bands at 272 k-points) on 16 vCPUs (AMD EPYC), summing to 31 min.", "BoltzTraP2, band interpolation and Boltzmann transport, 4 runs (20 atoms, 24 bands): from 5 s (28 irreducible k-points) to 10 s (272 irreducible k-points) on 4 vCPUs (AMD EPYC), summing to 27 s.", "Together these used 8.2 vCPU-hours."]}}